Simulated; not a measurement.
{"formula": "BaSrTi2OSe2F2", "space_group": "I4mm", "property": "orbital make-up of the electronic states", "method": {"name": "r²SCAN, with Löwdin's projections of the states", "program": "our DFT code", "known_error": "In our tests on 61 crystals, our DFT code and VASP agreed within 0.05 eV on a centre and 1 point on a share nine times in ten, but another choice of orbitals often changes a share by 10 to 60% of itself, and typically moves a centre by 0.1 eV, or by 0.3 for an early metal's d and 0.7 for a metal's p."}, "notes": ["Our DFT code projects the states on free atoms' orbitals, made orthogonal by Löwdin's method, and our own script averages over energy, so counts and shares are approximate.", "A shell's centre is the mean energy of the middle 80% of its filled states, over all its element's atoms, and its marks are the means around their 10% and 90% points. Its count includes its share of the bonds, so a formally empty shell has one too.", "What a shell has below the lowest energy that is counted, as in the 2s bands of N, O and F, is left out, so its count can be short.", "Energies are from the Fermi level, and states are counted down to −12 eV, or −17 for Ba 5p. A shell may have gaps between its marks, so its centre is a mean and needn't be a level. Weight in a distant band can pull a mark far out, and the centre too.", "Densities of states are of both spins, and are converged to about 5%, except beside narrow peaks and in dips. Those at the Fermi level are averaged over about 0.1 eV, so beside a steep edge they take in its tail.", "The rest of the states lies in shells that aren't named, such as most elements' outer s, or in no orbital, as between the atoms. Most metals' empty p shells aren't projected on, so their neighbours' counts and shares take in part of that weight.", "The empty d shells of Ba and Sr are projected on for the shares, and not for the counts.", "The d shells of Ba and Sr are wide enough to take in part of the neighbours' states, so their weight at the Fermi level can be too high.", "These states are calculated without spin–orbit coupling, which would split Ba 5p and Se 4p.", "The remaining notes are on the crystal's structure and ground state.", "Without a U, r²SCAN can turn an insulating oxide or halide with moments into a metal.", "r²SCAN can give a metal moments that are too large, or that the real one lacks, and can choose the wrong order."], "structure": {"cell": {"a": 4.162, "c": 19.319}, "sites": [["Ba", "2a", 0, 0, 0], ["Sr", "2a", 0, 0, 0.3462], ["Ti", "4b", 0, 0.5, 0.1766], ["O", "2a", 0, 0, 0.1775], ["Se", "2a", 0, 0, 0.5847], ["Se", "2a", 0, 0, 0.769], ["F", "4b", 0, 0.5, 0.4171]], "relaxed_in": "r²SCAN", "starting_structure": "a calculated one from the Open Quantum Materials Database"}, "values": {"filled_shells": {"Ba 5p": {"electrons_per_atom": 5.9, "centre_eV": -14.77, "lower_mark_eV": -15.5, "upper_mark_eV": -13.4}, "Ti 3d": {"electrons_per_atom": 2.7, "centre_eV": -2.24, "lower_mark_eV": -6.4, "upper_mark_eV": -0.3}, "O 2p": {"electrons_per_atom": 5.0, "centre_eV": -6.47, "lower_mark_eV": -7.5, "upper_mark_eV": -4.8}, "Se 4p": {"electrons_per_atom": 5.0, "centre_eV": -4.79, "lower_mark_eV": -6.1, "upper_mark_eV": -3.7}, "F 2p": {"electrons_per_atom": 5.7, "centre_eV": -7.49, "lower_mark_eV": -7.9, "upper_mark_eV": -7.0}}, "states_at_the_fermi_level_per_eV_per_atom": 0.19, "mean_states_per_eV_per_atom_in_ranges_from_the_fermi_level": {"−1.5 to 0 eV": 0.29, "−0.3 to 0 eV": 0.24, "0 to 0.3 eV": 0.2, "0 to 1.5 eV": 0.44}, "shares_at_the_fermi_level_percent": {"Ti 3d": 86, "O 2p": 4, "Ba 5d": 3, "Se 4p": 2, "Sr 4d": 2, "the rest": 4}, "states_at_the_fermi_level_per_eV_per_atom_of_its_element": {"Ba 5d": 0.046, "Sr 4d": 0.026, "Ti 3d": 0.72, "O 2p": 0.072, "Se 4p": 0.014, "F 2p": 0.002}}, "ground_state": {"method": "r²SCAN", "program": "our DFT code", "energy_above_hull_meV_per_atom": 70, "magnetic_order": "antiferromagnetic"}, "notes_on_the_results": {"notes": ["Within 1.5 eV of the Fermi level the density of states, per eV and atom and averaged over about 0.1 eV, is highest (1.00) at +1.45 eV. Within 1.5 eV of the Fermi level it is lowest (0.11) at the lower end of that range."]}, "run_times": {"this_property": ["Our DFT code, r²SCAN single point with density of states, 2 runs (9 atoms, 9×9×9 k-mesh, 16×16×16 k-mesh for the density of states, spin-polarised): 1.9 to 2.0 min each on 16 vCPUs (AMD EPYC).", "Of these, the runs added for the analysis of the shells (methods run: r²SCAN) used 31 vCPU-minutes.", "Of these, the runs added for the analysis of the Fermi level (methods run: r²SCAN) used 32 vCPU-minutes.", "A calculation may also rest on runs that weren't added for it."]}}